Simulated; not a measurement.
{"molecule": "HfCl(NH3)", "what": "The cross section and rate for the ionisation of amminechlorohafnium by electrons, with its polarisability, in the gas", "formula": "H3ClHfN", "ligands": {"NH3": "ammine"}, "about": "Each species is calculated as one molecule in vacuum, in its lowest form found. Molecules are chosen to fill series, and some have never been made.", "series": ["The ions of MCl(NH3), in the gas", "The ions of HfClₙ(NH3), in the gas"], "method": {"structure": "The lowest form found of the neutral, a doublet, from starts that the learned potential OrbMol-v2 proposed. It was relaxed in ωB97X-D3(BJ), in PySCF.", "cross_section": "The binary-encounter-Bethe (BEB) model of Kim and Rudd (Phys. Rev. A 50, 3954), a formula with no fitted constant, on the binding and kinetic energies of Hartree–Fock orbitals from PySCF 2.15.1. Those are in def2-TZVP. The level with the largest share (78%) of the orbital that ωB97X-D3(BJ)'s ion lacks is moved to ωB97M-V's vertical ionisation energy, as is any that lies above that, and the others keep Hartree–Fock's energies, which are often too deep. The rates depend strongly on those levels, so they're rougher than the peak. It's the total over all the ions that a collision gives, but leaves out excitation followed by autoionisation. Orbitals of like energies are listed together. Atoms beyond Ne have that basis uncontracted, and SBKJC core potentials, after Huo and Kim (Chem. Phys. Lett. 319, 576). Ionisation from those cores is left out.", "on_G₀W₀'s_levels": "The same sum, on ωB97X-D3(BJ)'s orbitals in that basis, with their binding energies from PySCF's G₀W₀ (density-fitted, by analytic continuation), and with no level moved. Each estimates a band of the photoelectron spectrum, without spin–orbit coupling, though beyond about 20 eV a real band often breaks up into satellites. Levels that DFT puts deeper than 40 eV only keep DFT's energies, and are marked so. A level's make-up is Löwdin's, in the free atoms' orbitals. Each spin has levels of its own, which only roughly stand for the ion's multiplets.", "dipole_and_polarisability": "ωB97M-V without its VV10 term, in PySCF, with all electrons in x2c-TZVPPall and diffuse functions. The polarisability is the electronic part alone, from the dipole in small static fields."}, "checks_against_measurements": ["On 1 measured peak cross section of a transition metal's compound, BEB on Hartree–Fock's levels is off by 0.30 Å² (2.0%), but that is too few to judge. BEB on G₀W₀'s levels is off by 9.7%.", "The rates, and the cross sections away from the peak, aren't checked.", "On 23 measured first photoelectron bands of transition metals' compounds (mostly closed shells), G₀W₀ is off by a mean of 0.25 eV (2.6%) and at most 0.7 eV, which passes the limit of 5% that was set beforehand. Their deeper levels aren't checked.", "On 16 measured polarisabilities (of hydrides, halides, three metallocenes and OsO4), ωB97M-V is off by a mean of 0.31 Å³ (3.6%), which passes the limit of 6% that was set beforehand, as do its trends. It had no case like this one, so this counts as unchecked."], "doubts": ["Some of these results are doubtful; see the notes after them."], "vertical_ionisation_energy_eV": {"ωB97M-V": 5.87, "PBE0-D3(BJ)": 5.89, "r²SCAN-D4": 5.84, "B2GP-PLYP-D3(BJ)": 5.94, "CCSD(T)": 5.97}, "Hartree–Fock_orbitals_[binding_eV,kinetic_eV,electrons]": [[5.8, 13.4, 1, "moved to the ionisation energy"], [6.9, 15.9, 1], [7.1, 31.8, 1, "moved to the ionisation energy"], [11.7, 21.9, 4], [12.6, 27.1, 2], [15.9, 40.2, 2], [19.9, 36.0, 4], [27.9, 15.7, 2], [33.9, 49.6, 2], [43.1, 44.0, 2], [44.6, 43.0, 4], [80.8, 33.1, 2], [425.7, 601.8, 2]], "BEB_cross_section_Å²": {"8 eV": 1.62, "10 eV": 3.14, "12 eV": 4.36, "15 eV": 6.42, "20 eV": 8.97, "30 eV": 11.8, "50 eV": 13.4, "70 eV": 13.2, "100 eV": 12.2, "200 eV": 9.16, "500 eV": 5.18, "1000 eV": 3.1}, "its_peak": {"eV": 56, "Å²": 13.4}, "BEB_rate_coefficient_for_Maxwellian_electrons_m³_per_s": {"kT = 2 eV": {"value": 3.6e-15, "with_the_methods'_highest_and_lowest_ionisation_energies": [3.4e-15, 3.7e-15]}, "kT = 3 eV": {"value": 1.4e-14, "with_the_methods'_highest_and_lowest_ionisation_energies": [1.3e-14, 1.4e-14]}, "kT = 5 eV": {"value": 4.7e-14, "with_the_methods'_highest_and_lowest_ionisation_energies": [4.6e-14, 4.7e-14]}, "kT = 10 eV": {"value": 1.5e-13, "with_the_methods'_highest_and_lowest_ionisation_energies": [1.4e-13, 1.5e-13]}}, "on_G₀W₀'s_levels": {"G₀W₀_levels_[binding_eV,kinetic_eV,electrons,make-up]": [[5.6, 32.3, 1, "97% Hf 5d"], [5.9, 14.8, 1, "65% Hf 6s, 29% Hf 5d"], [6.6, 16.2, 1, "64% Hf 6s, 32% Hf 5d"], [10.9, 22.2, 4, "92% Cl 3p"], [11.7, 27.8, 2, "84% Cl 3p"], [14.7, 40.4, 2, "77% N 2p"], [19.1, 36.8, 4, "66% N 2p, 30% H 1s"], [23.3, 15.7, 2, "89% Cl 3s"], [30.1, 50.4, 2, "60% N 2s, 34% H 1s"], [39.4, 43.8, 2, "100% Hf 5p"], [40.5, 43.1, 4, "98% Hf 5p", "DFT's"], [72.5, 33.6, 2, "99% Hf 5s", "DFT's"], [394.4, 601.4, 2, "100% N 1s", "DFT's"]], "BEB_cross_section_Å²": {"8 eV": 1.82, "10 eV": 3.37, "12 eV": 4.84, "15 eV": 7.12, "20 eV": 9.9, "30 eV": 13.0, "50 eV": 14.6, "70 eV": 14.4, "100 eV": 13.3, "200 eV": 9.93, "500 eV": 5.59, "1000 eV": 3.33}, "its_peak": {"eV": 54, "Å²": 14.7}, "BEB_rate_coefficient_for_Maxwellian_electrons_m³_per_s": {"kT = 2 eV": 4e-15, "kT = 3 eV": 1.5e-14, "kT = 5 eV": 5.2e-14, "kT = 10 eV": 1.6e-13}, "agreement": "Its first level, at 5.57 eV, is 4% below ωB97M-V's vertical ionisation energy without its spin–orbit shift. Its peak is 9% above that on Hartree–Fock's levels, and its rate at kT = 3 eV is 11% above theirs."}, "in_ωB97M-V": {"dipole_moment_D": 7.56, "mean_polarisability_Å³": 18.1}, "atoms_in_ωB97X-D3(BJ)_Å": "Hf 0.000 0.000 0.000; Cl -0.976 -1.024 1.870; N 0.856 0.997 -1.920; H 0.234 0.831 -2.711; H 1.774 0.613 -2.143; H 0.951 2.004 -1.786", "notes_on_the_results": {"doubts": ["In ωB97M-V, HfCl(NH3)⁺ at the neutral's structure is a mixture of spins (⟨S²⟩ is 0.33, against 0.00 for a pure singlet), and no energy is corrected for that."]}, "run_times": ["ωB97X-D3(BJ) relaxations of a neutral species, with its vibrations, and its single points in four functionals and with spin–orbit coupling, and its ions at that structure, its Hartree–Fock orbitals and its dipole in small fields, in PySCF (6 atoms): 1,221 s on 4 vCPUs (AMD EPYC).", "ωB97X-D3(BJ) single points of a neutral and its cation, with the neutral's Hartree–Fock orbitals and G0W0 levels, in PySCF (6 atoms): 61 s on 4 vCPUs (AMD EPYC)."]}